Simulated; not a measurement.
{"formula": "Li2Pd3B", "space_group": "P4_332", "property": "relaxed structure and ground state", "method": {"name": "vdW-DF-cx", "program": "VASP 6.6.1", "in_general": "The crystal is relaxed with density functional theory in VASP, a plane-wave PAW code, using vdW-DF-cx, a nonlocal van der Waals functional, with spin. DFT starts from a learned potential's guess (PET-MAD or PET-OMat) where that lies near the starting structure, and from the starting structure too where the guess goes far. A few collinear magnetic orders are tried wherever a moment survives, and the relaxation keeps the starting symmetry unless such an order lowers it. All this is at 0 K, for perfectly ordered crystals, without zero-point energy, spin–orbit coupling or a Hubbard U. VASP gives the energies, forces and stresses, and our own optimiser moves the atoms and the cell, with the stress corrected for the finite cutoff."}, "structure": {"cell": {"a": 6.76}, "sites": [["Li", "8c", 0.4452, 0.4452, 0.4452], ["Pd", "12d", 0.125, 0.6946, 0.5554], ["B", "4a", 0.125, 0.125, 0.125]], "relaxed_in": "vdW-DF-cx", "starting_structure": "a measured one from the Crystallography Open Database", "before_relaxation": {"space_group": "P4_332", "cell": {"a": 6.753}, "sites": [["Li", "8c", 0.4428, 0.4428, 0.4428], ["Pd", "12d", 0.125, 0.6958, 0.5542], ["B", "4a", 0.125, 0.125, 0.125]]}}, "values": {"volume_Å3_per_atom": 12.87, "density_g_per_cm3": 7.4, "formation_energy_eV_per_atom": -0.425, "band_gap_eV": 0.0, "magnetic_order": "none"}, "measured": ["Measured at an unlisted temperature: a = 6.753 Å (Eibenstein and Jung, Journal of Solid State Chemistry, 1997; COD 1511224). The relaxed volume is 0.3% larger. In the measured cell, the relaxed fractional coordinates put every atom within 0.03 Å of its measured place."], "notes_on_the_results": {"notes": ["Relaxed Li₂Pd₃B: space group P4_332, 24 atoms in the primitive cell, 12.87 Å³ per atom, 7.40 g/cm³", "Neighbours: Li has 3 Li at 2.57 Å and 9 Pd (3 at 2.72 and 6 at 2.84 Å). Pd has 2 B at 2.14 Å (151° apart), 6 Li (2 at 2.72 and 4 at 2.84 Å) and 6 Pd (4 at 2.78 and 2 at 2.99 Å). B has 6 Pd at 2.14 Å.", "Formation energy: −0.425 eV per atom, from bcc Li (space group Im-3m), fcc Pd (space group Fm-3m) and α-rhombohedral B (space group R-3m).", "Magnetism: no moments. No lower state came from starting with parallel spins.", "Band gap (vdW-DF-cx): none, so it is a metal. The density of states at the Fermi level, averaged over about 0.1 eV, is 0.40 per eV per atom."]}, "run_times": {"this_calculation": ["VASP, vdW-DF-cx single point, 4 runs (24 atoms): from 45 s (5×5×5 k-mesh, light settings) to 1.8 min (5×5×5 k-mesh, spin-polarised, light settings) on 32 vCPUs, summing to 5.1 min.", "The learned potential PET-OMat, finite-difference Hessian to precondition DFT's relaxation (24 atoms): 10 s on 4 vCPUs (AMD EPYC).", "VASP, vdW-DF-cx relaxation (24 atoms, 54 k-points, 3 steps): 2.9 min on 32 vCPUs (AMD EPYC).", "VASP, vdW-DF-cx single point with band energies (24 atoms, 128 k-points, bands at 36 k-points): 3.6 min on 32 vCPUs (AMD EPYC).", "Together these used 6.2 vCPU-hours."]}}